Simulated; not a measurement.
{"material": "amorphous Ni₆₃Si₂₈Cu₉", "family": "amorphous metals", "design": {"base": "Ni", "second": "Si", "second_percent": 28, "third": "Cu", "third_percent": 9, "fourth": null, "fourth_percent": 0}, "nominal_atomic_percent": {"Cu": 9.0, "Ni": 63.0, "Si": 28.0}, "method": "One cell of this glass, which learned potentials quenched from the melt and DFT then relaxed. One cell's values scatter about the glass's. So fast a quench leaves more disorder than a real glass has, and the composition may really crystallise or unmix. VASP then calculated the cells in r²SCAN at one k-point, without spin. A cell counts as relaxed if no force is over 0.15 eV/Å. For the moduli, our DFT code relaxed the atoms of this cell further, to a tolerance of 0.01 eV/Å, in r²SCAN at one k-point, at VASP's volume and with spin treated as in VASP. No atom moved by more than 0.05 Å. Our DFT code then relaxed the atoms again under each of six strains, at ±1%. A cell gives no moduli if an atom then moves by over 0.15 Å. One k-point is coarse for a metal, so a finer mesh could move the moduli either way. The moduli are Voigt's averages, an upper bound. Neighbours are counted within the mean of their solid-angle shells, and their means are over the atoms. The mean bond length averages each kind of bond's median. The formation energy is from the elements' crystals and molecules, whose runs had their own cutoff and k-meshes, with no correction.", "check_against_measurements": {"summary": "Against measurements on amorphous metals, this method's mean error, and its root-mean-square error in a change, were: density 3% high and 9% (31 cases); Young's modulus 9% low and 17% (58 cases, and 2 with no value). Over amorphous materials of all sorts, they were 1% high and 2% for 50 bond lengths, and 1% high and 13% for 53 coordination numbers. No formation energy or thermal conductivity was compared. Magnetisations were compared almost only for alloys rich in Fe, Co and Ni. The spins start parallel, so a dilute alloy can keep a moment here and really be no ferromagnet, as Co₄₅Y₅₅ did, with 0.12 T. Moduli for which DFT relaxed the atoms under strain, as here, weren't compared with measurements. In those that were, a learned potential proposed how the atoms shift, which relaxes them less fully, and so gives stiffer values. So this record's method is probably further below measured moduli, on average, than that comparison shows.", "properties": {"density": {"bar": "missed, with an error in a change of 9%, against a bar of 5.5% and 80% for predicting no change", "least_change_taken_as_resolved": "10%"}, "Young's modulus": {"bar": "unchecked", "least_change_taken_as_resolved": "22%"}}}, "atoms_in_the_cell": {"Cu": 10, "Ni": 64, "Si": 28}, "density_g_per_cm3": 7.677, "youngs_modulus_gpa": 123.399, "mean_coordination": 11.863, "mean_bond_length_angstrom": 2.479, "formation_energy_ev_per_atom": -0.331, "bulk_modulus_gpa": 198.884, "shear_modulus_gpa": 44.179, "failures": [], "structure_from_the_learned_potential": {"cubic_cell_side_angstrom": 10.379, "positions_angstrom": {"Cu": [[2.456, 1.893, 0.076], [0.782, 10.359, 5.362], [0.558, 5.792, 7.997], [10.24, 9.999, 7.691], [1.877, 7.788, 1.602], [9.069, 9.05, 5.731], [3.313, 3.238, 1.767], [7.671, 2.156, 6.529], [9.931, 4.282, 1.268], [10.372, 6.301, 5.295]], "Ni": [[7.336, 3.644, 4.675], [7.576, 4.112, 0.29], [10.011, 10.129, 10.155], [9.916, 8.508, 1.642], [3.378, 3.036, 5.909], [3.074, 0.617, 5.25], [7.032, 7.736, 6.147], [5.634, 4.581, 9.04], [5.726, 8.316, 0.203], [2.613, 9.376, 7.182], [8.697, 0.464, 1.615], [3.327, 4.516, 9.978], [6.298, 10.149, 1.949], [0.46, 1.868, 9.184], [7.349, 4.703, 7.305], [2.311, 3.958, 3.805], [8.356, 7.253, 3.734], [1.725, 10.188, 1.094], [9.067, 7.172, 7.382], [4.015, 6.772, 1.029], [4.896, 10.2, 3.877], [9.6, 3.988, 5.913], [8.6, 1.117, 8.55], [4.989, 4.026, 3.778], [6.192, 6.057, 4.536], [3.821, 0.634, 8.696], [1.911, 6.404, 3.835], [8.384, 6.238, 1.363], [8.379, 2.756, 2.439], [1.927, 1.274, 7.282], [4.183, 7.68, 3.505], [5.238, 4.515, 1.242], [3.846, 5.813, 5.24], [4.675, 8.518, 5.778], [9.273, 3.702, 8.613], [8.9, 7.973, 9.769], [1.127, 2.484, 5.332], [6.321, 0.666, 8.25], [3.698, 4.844, 7.523], [5.536, 1.905, 5.173], [9.317, 1.467, 4.563], [2.49, 9.593, 3.296], [4.456, 6.704, 9.06], [5.824, 2.29, 2.393], [7.498, 9.845, 10.029], [6.816, 10.197, 5.755], [5.221, 2.627, 7.503], [2.707, 6.995, 7.179], [6.874, 7.018, 8.53], [0.181, 6.365, 0.111], [5.239, 8.866, 8.147], [0.399, 1.915, 1.4], [0.401, 8.34, 4.009], [3.921, 0.846, 1.711], [4.823, 2.487, 10.134], [1.795, 1.526, 3.239], [6.952, 1.677, 0.398], [1.266, 3.579, 7.583], [1.862, 5.247, 1.482], [9.099, 4.936, 3.553], [8.34, 9.637, 3.583], [3.297, 8.786, 9.921], [6.193, 6.886, 2.274], [0.932, 8.143, 8.937]], "Si": [[1.081, 4.045, 9.878], [8.645, 5.76, 9.297], [0.682, 8.073, 6.65], [3.745, 5.535, 2.821], [7.731, 8.472, 1.483], [0.174, 10.342, 2.885], [8.186, 5.786, 5.559], [1.834, 4.895, 5.87], [4.092, 9.005, 1.724], [6.367, 8.463, 4.077], [7.184, 1.178, 3.794], [7.053, 2.829, 8.816], [5.266, 0.147, 10.279], [0.12, 3.152, 3.415], [3.861, 2.058, 3.72], [1.716, 10.277, 9.197], [2.555, 8.25, 5.078], [10.035, 1.946, 6.943], [5.466, 4.21, 5.967], [5.207, 6.61, 6.971], [9.044, 2.252, 0.134], [7.781, 9.182, 7.867], [0.062, 6.459, 2.539], [2.339, 6.582, 9.751], [7.013, 4.647, 2.613], [3.217, 2.831, 8.43], [4.726, 0.297, 6.656], [6.294, 6.13, 0.132]]}}, "structure_relaxed_by_dft": {"cubic_cell_side_angstrom": 10.385, "positions_angstrom": {"Cu": [[2.452, 1.903, 0.08], [0.776, 0.019, 5.344], [0.55, 5.788, 7.965], [10.262, 10.006, 7.661], [1.867, 7.839, 1.567], [9.063, 9.064, 5.726], [3.297, 3.246, 1.777], [7.666, 2.168, 6.552], [9.965, 4.31, 1.289], [0.06, 6.271, 5.269]], "Ni": [[7.335, 3.563, 4.644], [7.586, 4.122, 0.266], [10.007, 10.145, 10.148], [9.896, 8.528, 1.692], [3.381, 3.024, 5.892], [3.091, 0.571, 5.254], [7.048, 7.711, 6.197], [5.653, 4.614, 9.014], [5.739, 8.305, 0.241], [2.633, 9.364, 7.214], [8.701, 0.474, 1.624], [3.34, 4.537, 9.976], [6.292, 10.179, 1.948], [0.462, 1.899, 9.183], [7.293, 4.721, 7.222], [2.278, 3.989, 3.806], [8.383, 7.275, 3.747], [1.676, 10.242, 1.11], [9.126, 7.27, 7.435], [4.008, 6.777, 1.041], [4.925, 10.168, 3.884], [9.562, 3.945, 5.841], [8.604, 1.1, 8.536], [4.975, 4.007, 3.784], [6.295, 5.968, 4.583], [3.81, 0.619, 8.711], [1.962, 6.461, 3.804], [8.388, 6.242, 1.373], [8.414, 2.755, 2.404], [1.926, 1.267, 7.277], [4.201, 7.702, 3.504], [5.219, 4.514, 1.241], [3.886, 5.832, 5.227], [4.7, 8.452, 5.808], [9.234, 3.685, 8.546], [8.905, 7.985, 9.822], [1.133, 2.493, 5.326], [6.312, 0.691, 8.274], [3.697, 4.831, 7.51], [5.52, 1.862, 5.204], [9.286, 1.503, 4.589], [2.489, 9.612, 3.283], [4.449, 6.734, 9.068], [5.854, 2.31, 2.386], [7.493, 9.864, 10.055], [6.816, 10.169, 5.787], [5.2, 2.632, 7.516], [2.712, 6.972, 7.147], [6.905, 6.995, 8.559], [0.181, 6.381, 0.111], [5.295, 8.868, 8.176], [0.389, 1.967, 1.429], [0.402, 8.367, 4.037], [3.916, 0.862, 1.711], [4.835, 2.497, 10.113], [1.802, 1.538, 3.235], [6.954, 1.693, 0.401], [1.253, 3.585, 7.556], [1.889, 5.3, 1.457], [9.056, 4.95, 3.555], [8.295, 9.652, 3.579], [3.287, 8.808, 9.949], [6.201, 6.816, 2.316], [0.91, 8.125, 8.902]], "Si": [[1.078, 4.101, 9.848], [8.673, 5.759, 9.303], [0.71, 8.081, 6.6], [3.768, 5.541, 2.83], [7.709, 8.465, 1.518], [0.151, 10.376, 2.91], [8.283, 5.834, 5.612], [1.887, 4.911, 5.877], [4.103, 9.029, 1.726], [6.368, 8.409, 4.12], [7.17, 1.183, 3.807], [7.039, 2.842, 8.82], [5.266, 0.138, 10.285], [0.084, 3.178, 3.459], [3.882, 2.027, 3.716], [1.695, 10.273, 9.212], [2.577, 8.309, 5.078], [10.037, 1.942, 6.932], [5.451, 4.174, 5.953], [5.246, 6.546, 7.008], [9.054, 2.241, 0.109], [7.77, 9.196, 7.901], [0.061, 6.469, 2.559], [2.337, 6.604, 9.757], [7.0, 4.593, 2.605], [3.185, 2.823, 8.435], [4.725, 0.241, 6.685], [6.276, 6.129, 0.142]]}}, "run_times": ["tight r²SCAN relaxation in our DFT code, 6 runs (98 to 102 atoms): 20 to 55 s each on 16 vCPUs (AMD EPYC, Intel Xeon).", "r²SCAN relaxations in our DFT code at a strain of each sign, 18 runs (98 to 102 atoms): 35 to 211 s each on 16 vCPUs (AMD EPYC, Intel Xeon)."]}